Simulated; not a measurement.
{"formula": "ScPd7As2", "space_group": "I4/mmm", "property": "Bader charges", "method": {"name": "r²SCAN, with Bader's analysis of the density", "program": "our DFT code", "known_error": "In our tests on over 100 crystals, our DFT code's and VASP's mean charges of an element differed by 0.01 e in the median, and by about 0.3 e at most, in perchlorates, where our DFT code's match a calculation with all the electrons."}, "notes": ["Sites are numbered by element in the order of the structure's list, and are given only where an element's atoms differ by 0.05 e or more.", "A Bader charge is not an oxidation state: in a salt it's usually smaller, and in an alloy it also counts how the atoms share the space.", "Our own script averages the atoms' charges, and gives any maximum of the density on a bond between two like atoms of a non-metal or metalloid to those atoms.", "Electrons between the atoms, as in an electride, count as an atom's unless the density has a maximum there."], "structure": {"cell": {"a": 4.025, "c": 20.128}, "sites": [["Sc", "2a", 0, 0, 0], ["Pd", "2b", 0, 0, 0.5], ["Pd", "4d", 0, 0.5, 0.25], ["Pd", "8g", 0, 0.5, 0.0989], ["As", "4e", 0, 0, 0.3282]], "relaxed_in": "r²SCAN", "starting_structure": "a calculated one from the Alexandria database"}, "values": {"mean_charges_e": {"Sc": 1.69, "Pd": -0.28, "As": 0.13}, "charges_of_unlike_sites_e": {"Pd1": -0.53, "Pd2": -0.03, "Pd3": -0.34}, "mean_basin_volumes_Å3": {"Sc": 10.0, "Pd": 17.6, "As": 14.8}}, "ground_state": {"method": "r²SCAN", "program": "our DFT code", "energy_above_hull_meV_per_atom": 23, "magnetic_order": "none"}, "run_times": {"this_property": ["Our DFT code, r²SCAN single point with Bader charges (10 atoms, 576 k-points): 25 s on 4 vCPUs (AMD EPYC)."]}}